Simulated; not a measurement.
{"formula": "CsSrVSe4", "space_group": "P2_1/m", "property": "effective masses", "method": {"name": "r²SCAN+rVV10 without spin–orbit coupling or phonons, as the bare bands' conductivity masses, averaged over each edge's carriers at 300 K", "program": "The DFT code and BoltzTraP2 26.3.1", "known_error": "In our tests against HSE06 with spin–orbit coupling, r²SCAN's mean masses were 8% off for the electrons of 12 semiconductors and 13% off for the holes of nine, which were mostly too light."}, "notes": ["A carrier's mass is the harmonic mean over directions.", "The distance to the next band is the least at one k-point, among the states within 0.1 eV of the edge.", "Coordinates of k are in the reciprocal axes of the conventional cell.", "The remaining notes are on the crystal's structure and ground state.", "The gap in r²SCAN+rVV10 is typically 20 to 30% too narrow, by our tests."], "values": {"electron_mass_mₑ": 2.1, "electron_masses_by_direction_mₑ": {"along b": 1.1, "along a": 2.7, "normal to the ab plane": 7.9}, "electron_density_of_states_mass_mₑ": 2.7, "effective_density_of_conduction_states_at_300_K_per_cm3": 1.1e+20, "conduction_bottom_at": "Γ", "distance_to_the_next_conduction_band_eV": 0.13, "hole_mass_mₑ": 1.1, "hole_masses_by_direction_mₑ": {"along b": 0.43, "along a": 2.9, "normal to the ab plane": 34}, "hole_density_of_states_mass_mₑ": 2.7, "effective_density_of_valence_states_at_300_K_per_cm3": 1.1e+20, "valence_top_at": "zone-boundary point k = (0.5, 0, −0.5)", "distance_to_the_next_valence_band_eV": 0.11}, "structure": {"cell": {"a": 6.677, "b": 7.067, "c": 9.96, "beta": 110.24}, "sites": [["Cs", "2e", 0.1964, 0.25, 0.42], ["Sr", "2e", 0.2799, 0.25, 0.9661], ["V", "2e", 0.6824, 0.25, 0.8113], ["Se", "2e", 0.8723, 0.25, 0.0493], ["Se", "2e", 0.893, 0.25, 0.676], ["Se", "4f", 0.4625, 0.5058, 0.7616]], "relaxed_in": "r²SCAN+rVV10", "starting_structure": "a calculated one from the Alexandria database"}, "ground_state": {"method": "r²SCAN+rVV10", "program": "dft", "energy_above_hull_meV_per_atom": 0, "magnetic_order": "none"}, "run_times": {"this_property": ["r²SCAN+rVV10 single point with band energies, 5 runs (14 atoms, 24 k-points): from 19 s (bands at 48 k-points) to 55 s (bands at 320 k-points) on 16 vCPUs, summing to 2.7 min.", "r²SCAN+rVV10 single point with band energies (14 atoms, 24 k-points, bands at 1 k-point): 16 s on 4 vCPUs (Intel Xeon).", "BoltzTraP2, band interpolation and Boltzmann transport (14 atoms, 8 bands, 521 irreducible k-points): 7 s on 4 vCPUs (AMD EPYC).", "Together these used 45 vCPU-minutes."]}}